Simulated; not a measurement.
{"formula": "BaRuTeO6", "space_group": "P312", "property": "relaxed structure and formation energy", "method": {"name": "r²SCAN", "program": "dft", "known_error": "On oxides and halides in our tests, it missed measured formation enthalpies by 0.07 eV per atom and volumes by 1% on average. Its competing phases and elements may have used one too. Put on one zero, their energies agreed within 0.13 meV per atom in nine of ten, but about one magnetic run in fifty ended in another state."}, "notes": ["A learned potential took the relaxation's first steps, and DFT finished it. No distortion of lower symmetry was looked for, except any that an order of spins or orbitals brings, so the crystal may be unstable against one.", "The values with spin–orbit coupling rest on a further run, with no atom moved and the spins started along c. All the others leave it out.", "The hull is built from a list of measured and predicted phases of these elements, in the same method. Most of those were relaxed by a learned potential and then loosely by DFT, which in a few left the potential's cell as it was.", "In our tests the cohesive energies of 22 transition metals missed by 0.4 eV per atom on average, and a compound carries its elements' errors in proportion.", "The formation energy is relative to bcc Ba, hcp Ru, trigonal Te and O₂ molecules.", "Our list of phases has no other structure of this formula, so none was compared.", "Its gap is called direct or indirect in the zone of the magnetic cell, which is twice as large as the crystal's primitive cell and folds its bands.", "The magnetic orders were compared without spin–orbit coupling, which is strong on Ru, and can change which is lowest.", "r²SCAN can choose the wrong magnetic order, or give one to a crystal that really has none."], "caution": "Some of these results are doubtful; see the notes after them.", "structure": {"cell": {"a": 5.273, "c": 5.759}, "sites": [["Ba", "1a", 0, 0, 0], ["Ru", "1d", "1/3", "2/3", 0.5], ["Te", "1f", "2/3", "1/3", 0.5], ["O", "6l", 0.3905, 0.0066, 0.6917]], "relaxed_in": "r²SCAN", "before_relaxation": {"source": "a calculated one, made by putting other elements into a structure from the Materials Project or the Crystallography Open Database and relaxing it with the learned potential PET-OMat", "space_group": "P312", "cell": {"a": 5.329, "c": 5.857}, "sites": [["Ba", "1a", 0, 0, 0], ["Ru", "1d", "1/3", "2/3", 0.5], ["Te", "1f", "2/3", "1/3", 0.5], ["O", "6l", 0.3805, 0.0004, 0.6889]]}}, "values": {"formation_energy_eV_per_atom": -1.709, "energy_above_hull_meV_per_atom": 0, "cohesive_energy_eV_per_atom": 4.78, "band_gap_eV": 0.69, "gap_is_direct": true, "least_direct_gap_eV": 0.69, "density_g_per_cm3": 5.53, "volume_Å3_per_atom": 15.41, "magnetic_order": "antiferromagnetic", "kind_of_order_is_decided_in_this_method": false, "net_moment_μB_per_formula_unit": 0.0, "formation_energy_with_spin_orbit_eV_per_atom": -1.702, "band_gap_with_spin_orbit_eV": 0.62, "dimensions_of_bonding": 3, "is_polar": false, "nearest_neighbours_Å": {"Te–O": 1.95, "Ru–O": 2.0, "Ba–O": 2.71}, "neighbours": {"Ba": "6 O at 2.71 Å [BaO₆ octahedron, angles 82 to 99°]", "Ru": "6 O at 2.00 Å [RuO₆ octahedron, angles 78 to 99°]", "Te": "6 O at 1.95 Å [TeO₆ octahedron, angles 80 to 99°]", "O": "1 Te at 1.95 Å, 1 Ru at 2.00 Å (Te–O–Ru 101°) and 1 Ba at 2.71 Å"}, "lowest_mixture_of_other_formulas": [{"formula": "BaTeO4", "space_group": "Pbcn", "share_of_atoms": 0.667, "formation_energy_eV_per_atom": -1.948, "structure_is_from": "the Materials Project"}, {"formula": "RuO2", "space_group": "P4_2/mnm", "share_of_atoms": 0.333, "formation_energy_eV_per_atom": -1.193, "structure_is_from": "the Materials Project"}], "energy_above_that_mixture_meV_per_atom": -12}, "notes_on_the_results": {"notes": ["Through its 6 O, Ba shares corners with 6 Ru and 6 Te. Through its 6 O, Ru shares edges with 3 Te, and corners with 6 Ba. Through its 6 O, Te shares edges with 3 Ru, and corners with 6 Ba.", "The relaxed crystal is itself among the listed phases, one from Alexandria.", "The magnetic order is undecided, since the lowest states are too close to rank with confidence.", "The gap depends on the order: in r²SCAN and on the same k-points, another state, with a net moment of 2.0 μB per formula unit, has a gap that is 0.09 eV narrower.", "Without a U, the gap in r²SCAN of a compound with moments on an open d shell can be several times too narrow."]}, "run_times": {"relaxation_and_ground_state": ["The learned potential PET-MAD, first guess at the structure, which DFT may not use (9 atoms): 9 s on 4 vCPUs (Intel Xeon).", "r²SCAN single point, 9 runs: from 7 s (9 atoms, 150 k-points, light settings) to 34 s (9 atoms, 384 k-points, spin-polarised) on 4 vCPUs (AMD EPYC), summing to 2.5 min.", "r²SCAN single point, 5 runs (spin-polarised): from 11 s to 26 s (both of those: 36 atoms, 48 k-points, light settings) on 16 vCPUs, summing to 85 s.", "r²SCAN relaxation (9 atoms, 150 k-points, spin-polarised, 5 steps): 11 s on 16 vCPUs (Intel Xeon).", "r²SCAN single point with band energies, 3 runs (18 atoms, 196 k-points, spin-polarised): from 19 s (bands at 32 k-points) to 29 s (bands at 71 k-points) on 16 vCPUs (AMD EPYC), summing to 68 s.", "r²SCAN single point with band energies (18 atoms, 48 k-points, bands at 11 k-points, spin-polarised): 17 s on 4 vCPUs (AMD EPYC 9R45).", "r²SCAN+SOC single point with band energies (18 atoms, 48 k-points, bands at 11 k-points): 60 s on 16 vCPUs (AMD EPYC).", "Together these used 71 vCPU-minutes."]}}